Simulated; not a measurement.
{"formula": "HfZr3Ru4", "space_group": "R-3m", "property": "surface energy and work function", "of": {"face": "(1 1 -2 0)", "termination": "HfZr3Ru4, with HfZr3Ru4 at 2.30 Å beneath it as cut"}, "method": {"name": "r²SCAN on a slab", "program": "dft", "known_error": "In our r²SCAN tests, work functions were 0.2 eV too low on average and up to 0.7 (37 faces of 16 crystals), and five elements' mean surface energies within 21% of measurement; compounds' are untested."}, "notes": ["The surface stress is rough: in our test on one face of a metal, it went from 0.8 to 1.9 N/m with the mesh and the thickness.", "The slab is bare and stoichiometric. A learned potential (PET-OMat) chose its cut and starting positions, from which r²SCAN relaxed it. A reconstruction may have been missed, and no other thickness was tried.", "The values leave out spin–orbit coupling."], "structure": {"cell": {"a": 4.599, "c": 22.531}, "sites": [["Hf", "3a", 0, 0, 0], ["Zr", "3b", 0, 0, 0.5], ["Zr", "6c", 0, 0, 0.2505], ["Ru", "6c", 0, 0, 0.1246], ["Ru", "6c", 0, 0, 0.3746]], "relaxed_in": "r²SCAN", "starting_structure": "a guess, made by putting other elements into another crystal's structure, and relaxing or resizing it with learned potentials", "slab": {"atoms": 40, "thickness_A": 11.5, "surface_cell": {"a": 7.97, "b": 7.97, "gamma": 70.5}}}, "values": {"surface_energy_J_per_m2": 2.35, "work_function_eV": 4.25, "tensile_surface_stress_averaged_over_directions_N_per_m": 3.2, "outer_atoms_move_out_from_slab_middle_A": {"Hf": -0.01, "Zr": 0.04, "Ru": -0.19}}, "ground_state": {"method": "r²SCAN", "program": "dft", "energy_above_hull_meV_per_atom": 0, "magnetic_order": "none"}, "notes_on_the_results": {"notes": ["The cut breaks 20.1 Zr–Ru (2.82 Å), 13.4 Ru–Ru (3.24 to 3.26 Å), 6.7 Hf–Ru (2.81 Å), 6.7 Hf–Zr (3.25 Å) and 6.7 Zr–Zr (3.26 Å) bonds per nm², for the two new faces together."]}, "run_times": {"this_property": ["The learned potential PET-OMat, first guess at the structure, which DFT may not use (8 atoms): 8 s on 4 vCPUs (AMD EPYC).", "The learned potential PET-OMat, screening and relaxations of candidate slabs, 3 runs (at most 112 atoms): from 30 s (1 face) to 2.4 min (15 faces) on 16 vCPUs (AMD EPYC), summing to 3.5 min.", "r²SCAN relaxation in a fixed cell, 7 runs (cell with vacuum): from 32 s (16 atoms, 64 k-points, 5 steps) to 4.0 min (48 atoms, 20 k-points, 5 steps) on 16 vCPUs, summing to 11 min.", "r²SCAN single point, 8 runs: from 68 s (40 atoms, 49 k-points, cell with vacuum) to 2.4 min (48 atoms, 42 k-points, cell with vacuum) on 16 vCPUs, summing to 14 min.", "r²SCAN single point, 4 runs: from 97 s (16 atoms, 144 k-points, cell with vacuum) to 3.5 min (8 atoms, 1,421 k-points) on 4 vCPUs (Intel Xeon), summing to 11 min.", "Together these used 8.4 vCPU-hours.", "These runs were for 7 cuts of its faces together."]}}